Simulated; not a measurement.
{"formula": "YBiSe3", "space_group": "P2_1/m", "property": "point defect", "of": {"defect": "N on Se's site", "site": ["Se", "2e", 0.9761, 0.25, 0.6638]}, "method": {"name": "HSE06 supercell at one k-point, with the atoms held where r²SCAN+rVV10 left them after a search in PBEsol, and corrected for its size", "program": "VASP 6.6.1, with our DFT code for the band gap and the permittivities, and pydefect 0.10.1 for the correction"}, "notes": ["Only the nearest neighbours are listed, so longer bonds may be left out.", "The remaining notes are on the crystal's structure and ground state.", "Without spin–orbit coupling, the gap in r²SCAN+rVV10 of a compound of Pb, Bi or Po can be far wider than the real one, as it is in PbTe and Bi₂Te₃.", "With spin–orbit coupling a gap in r²SCAN+rVV10 is usually too narrow, so it needn't be nearer the real one than the gap without."], "values": {"host_band_gap_eV": 1.92, "stable_charges": [1, -1], "transition_levels": [{"charges": "+1/-1", "above_valence_band_eV": 0.29, "below_conduction_band_eV": 1.63}]}, "structure": {"cell": {"a": 7.117, "b": 4.118, "c": 10.389, "beta": 100.81}, "sites": [["Y", "2e", 0.235, 0.25, 0.4784], ["Bi", "2e", 0.3505, 0.25, 0.8555], ["Se", "2e", 0.5559, 0.25, 0.3531], ["Se", "2e", 0.748, 0.25, -0.0154], ["Se", "2e", 0.9761, 0.25, 0.6638]], "relaxed_in": "r²SCAN+rVV10", "starting_structure": "a calculated one from the Alexandria database"}, "ground_state": {"method": "r²SCAN+rVV10", "program": "our DFT code", "energy_above_hull_meV_per_atom": 36, "magnetic_order": "none"}, "notes_on_the_results": {"notes": ["Charges from +1 to −1 were calculated, in a supercell of 50 atoms whose images lie 10.9 Å apart. There, at one mean-value k-point, away from Γ, VASP relaxed twelve defect structures with PBEsol, and then, with r²SCAN+rVV10, the best at each charge that the defect held. A relaxation stops, often at its first step in the second functional, once it is predicted to gain under 4 meV more in the first or 8 meV in the second, and that gain is counted. One that runs out of steps may have up to 50 meV left. The size correction (after Kumagai and Oba) uses a static permittivity of 12 to 38 by axis. Of three sites it is on the one that is lowest at a charge of −1, by 0.46 and 0.69 eV in PBEsol. Its other charges were started only there, and on another site its levels may differ.", "VASP then ran HSE06 on two of the defect's structures and on the perfect cell, with the atoms held. Those are the states that were stable in r²SCAN or might become so, and the hybrid hasn't tested any other charge. The valence-band top is the perfect cell's highest level, moved by r²SCAN's step from its k-point to the true top, and the gap of 1.9 eV is HSE06's by our DFT code. These values leave out spin–orbit coupling, which narrows the ground state's gap by 0.78 eV.", "As the Fermi level rises through the gap, the defect's charge goes from +1 to −1. (+1/−1) lies 0.29 eV above the valence-band top and 1.63 eV below the conduction-band bottom. It takes more than one electron at once (negative U), and there the charge 0 lies 0.27 eV higher by a hydrogen-like estimate.", "Counting from the valence-band top, the study from r²SCAN+rVV10's energies, in the same gap, has (+1/−1) at 0.08 eV.", "At a charge of −1, it has 3 Y at 2.15 to 2.18 Å, where Se had 3 Y at 2.80 to 2.90 Å and 1 Bi at 3.01 Å (of which 1 Bi is now 3.45 Å away), and lies 0.8 Å off the site. At a charge of +1, it has 1 Se at 1.97 Å and 3 Y at 2.28 to 2.44 Å, where Se had 3 Y at 2.80 to 2.90 Å and 1 Bi at 3.01 Å (of which 1 Bi is now 4.65 Å away), and lies 1.7 Å off the site."], "on_the_method": {"known_error": "Only two deep acceptors' levels were checked, which were 0.06 and 0.13 eV deeper than measured."}}, "run_times": {"this_property": ["Our DFT code, r²SCAN single point, 2 runs (10 atoms): 10 s (36 k-points) and 18 s (144 k-points) on 4 vCPUs (AMD EPYC).", "Our DFT code, r²SCAN single point with band energies (10 atoms, 36 k-points, bands at 89 k-points): 8 s on 16 vCPUs (AMD EPYC).", "Our DFT code, r²SCAN single point with band energies, 2 runs (10 atoms, 36 k-points): 14 s (bands at 19 k-points) and 16 s (bands at 41 k-points) on 4 vCPUs (AMD EPYC).", "Our DFT code, HSE06 single point with band energies (10 atoms, 36 k-points, bands at 5 k-points): 2.4 min on 16 vCPUs (AMD EPYC).", "Our DFT code, r²SCAN single point with band energies (10 atoms, 72 k-points, bands at 4 k-points): 16 s on 4 vCPUs (AMD EPYC).", "Our DFT code, r²SCAN DFPT Γ-point phonons, permittivity and Born charges with their ground state (10 atoms, 48 k-points, further k-points of its own for the field's response): 1.7 min on 16 vCPUs (AMD EPYC).", "pydefect, finite-size charge corrections, 16 runs: 2 to 4 s each on 4 vCPUs (AMD EPYC), summing to 49 s.", "Its runs, timed or not, include those on the perfect crystal, and the semilocal search for the defect's structures."]}}